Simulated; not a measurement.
{"formula": "ZnSnSbAs", "space_group": "I2_12_12_1", "property": "dielectric response", "method": {"name": "r²SCAN perturbation theory for the field, and r²SCAN+rVV10 finite displacements for the vibrations, at 0 K", "program": "dft", "known_error": "In our tests against measurements, in r²SCAN, electronic permittivities were typically 5% off (81 crystals)."}, "notes": ["HSE06, or a U, can also open a gap in a crystal that is really a metal, and an insulator's response then doesn't apply to it.", "The remaining notes are on the crystal's structure and ground state.", "The ground state's two gaps alone don't show whether spin–orbit coupling has inverted the bands."], "caution": "The crystal's structure or ground state is in some doubt; see the notes after the results.", "values": {"static_permittivity": null, "electronic_permittivity": null, "ionic_permittivity": null, "refractive_index": null, "principal_refractive_indices": null, "birefringence": null, "reflectance_below_the_gap": null, "electronic_polarisability_Å3_per_formula_unit": null, "static_permittivity_tensor": null, "electronic_permittivity_tensor": null, "born_charges_e": null, "infrared_active_frequencies_cm-1": null, "permittivity_that_each_adds": null, "other_optical_frequencies_cm-1": null, "highest_polar_longitudinal_frequency_cm-1": null}, "structure": {"cell": {"a": 6.065, "b": 6.054, "c": 12.178}, "sites": [["Zn", "4c", 0, 0.25, 0.1375], ["Sn", "4c", 0, 0.25, 0.6307], ["Sb", "4b", 0.25, 0.4672, 0], ["As", "4a", 0.2314, 0, 0.25]], "relaxed_in": "r²SCAN+rVV10", "starting_structure": "a calculated one from the Open Quantum Materials Database"}, "ground_state": {"method": "r²SCAN+rVV10", "program": "dft", "energy_above_hull_meV_per_atom": 27, "magnetic_order": "none"}, "notes_on_the_results": {"notes": ["No permittivity is given. In r²SCAN+rVV10 the crystal has no gap, so it screens a steady field completely.", "The crystal has no gap in r²SCAN+rVV10, and a separate run found one of 0.32 eV in HSE06. Band gap in HSE06, with spin–orbit coupling: 0.15 eV, against 0.32 eV without it.", "The remaining notes are on the crystal's structure and ground state.", "The ground state's bands, in r²SCAN+rVV10, touch or overlap only slightly, and that functional can close a real gap."]}}